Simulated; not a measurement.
{"formula": "La4SnTe3", "space_group": "I4/mmm", "property": "Mössbauer parameters", "of": {"nucleus": "119Sn"}, "method": {"name": "r²SCAN+rVV10", "program": "dft", "known_error": "In our tests its isomer shifts missed 27 measured ones by 0.12 mm/s on average, and its splittings were typically a quarter off, and too large for tin(II)."}, "notes": ["The parameters are for atoms at rest. Velocities are for the γ ray of 23.87 keV. The splitting has the sign of eQVzz, for the excited level's tabulated quadrupole moment Q of −132 mb (Stone, IAEA, INDC(NDS)-0833, 2021).", "The isomer shift is against CaSnO₃ or SnO₂, from the density at the nucleus by a straight line that is fitted to the measured shifts of 27 sites. How well it ranks similar crystals hasn't been tested.", "Spin–orbit coupling is left out, which can move the gradients at and beside Sn and Te. In our tests it moved some heavy elements' by next to nothing, and Bi's in Bi₂Se₃ by over half."], "structure": {"cell": {"a": 6.491, "c": 12.998}, "sites": [["La", "4c", 0, 0.5, 0], ["La", "4e", 0, 0, 0.2458], ["Sn", "2a", 0, 0, 0], ["Te", "2b", 0, 0, 0.5], ["Te", "4d", 0, 0.5, 0.25]], "relaxed_in": "r²SCAN+rVV10", "starting_structure": "a calculated one, made by putting other elements into a structure from the Materials Project or the Crystallography Open Database and relaxing it with the learned potential PET-OMat"}, "values": {"sites": {"Sn": {"isomer_shift_mm_per_s": 1.97, "quadrupole_splitting_mm_per_s": 0.31, "Vzz_1e21_V_per_m2": -3.76, "asymmetry": 0, "Vzz_axis": "along c (towards a neighbouring La)"}}}, "ground_state": {"method": "r²SCAN+rVV10", "program": "dft", "energy_above_hull_meV_per_atom": 0, "magnetic_order": "none"}, "notes_on_the_results": {"notes": ["By Löwdin's projections, Sn's valence shell holds 1.40 s and 3.24 p electrons, of which the p orbital along the axis of Vzz holds 1.10 electrons, and the two across it 1.07 each on average. These counts move charge from anions to cations, so they compare only between sites with like neighbours, and to about 0.03 electron. In our tests an imbalance of under 0.2 electron followed the gradient poorly. In a few test crystals an s electron was worth about +3.6 mm/s of shift, and a p electron −0.4."]}, "run_times": {"this_property": ["r²SCAN+rVV10 single point with electric field gradients, 2 runs (8 atoms): 13 s (800 k-points) and 20 s (1,600 k-points) on 16 vCPUs (AMD EPYC).", "r²SCAN+rVV10 single point (8 atoms, 392 k-points): 37 s on 4 vCPUs (AMD EPYC).", "Together these used 11 vCPU-minutes."]}}